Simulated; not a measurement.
{"formula": "Na2SrGeS4", "space_group": "R3c", "property": "the gap in a hybrid made for molecules, with unscreened exchange at long range", "method": {"name": "a long-range corrected hybrid, starting from the crystal as relaxed in r²SCAN", "program": "dft", "settings": {"hybrid": "LC-wPBE"}, "run_in": "LC-ωPBE", "as_run": ["The DFT code calculated the crystal as relaxed in r²SCAN, with no atom moved, in LC-ωPBE, which has no exact exchange at short range and 100% at long range, on PBE."], "in_general": "CAM-B3LYP (Yanai et al., 2004) and LC-ωPBE (Vydrov and Scuseria, 2006) lack a crystal's screening. Spin–orbit coupling and zero-point motion are left out. Allowing for those, in our tests CAM-B3LYP's gaps were 1 to 3 eV too wide in semiconductors and main-group oxides, and LC-ωPBE's 4 to 5, reaching 5 and 7 with partly filled d shells. CAM-B3LYP was within about 1 eV in alkali halides and alkaline-earth fluorides. The DFT code gives the levels and the moments. Our own scripts find the band edges, taking levels between the k-mesh's points from a like hybrid of shorter range."}, "notes": ["The DFT code calculated the crystal as relaxed in r²SCAN, with no atom moved, in LC-ωPBE, which has no exact exchange at short range and 100% at long range, on PBE."], "values": {"band_gap_by_LC-ωPBE_in_eV": 8.95}, "structure": {"cell": {"a": 23.673, "c": 6.948}, "sites": [["Na", "18b", 0.0064, 0.4648, 0], ["Na", "18b", 0.0673, 0.358, 0.8134], ["Sr", "18b", 0.145, 0.0103, 0.2739], ["Ge", "18b", -0.0003, 0.191, 0.7778], ["S", "18b", 0.002, 0.2532, 0.5322], ["S", "18b", 0.0082, 0.1064, 0.6821], ["S", "18b", 0.0741, 0.2534, 0.9915], ["S", "18b", 0.1852, 0.4258, 0.6112]], "relaxed_in": "r²SCAN", "starting_structure": "a measured one from the Crystallography Open Database"}, "notes_on_the_results": {"notes": ["Band gap (LC-ωPBE): 8.95 eV, indirect, from a point near k = (1, 0, 0.04) to Γ. The least direct gap is 8.96 eV, at Γ. r²SCAN's own gap is 3.18 eV, and direct. Here k is in the reciprocal axes of the conventional cell."]}, "run_times": {"this_calculation": ["LC-ωPBE single point (48 atoms, 5 k-points): 3.6 min on 32 vCPUs (AMD EPYC).", "The DFT code, double-range-separated hybrid single point with band energies (48 atoms, 5 k-points, bands at 5 k-points): 4.9 min on 32 vCPUs (AMD EPYC).", "Together these used 4.6 vCPU-hours."]}}